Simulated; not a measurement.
{"formula": "Li6AsS5At", "space_group": "P1", "property": "refractive index and optical absorption", "method": {"name": "r²SCAN by independent particles, moved to HSE06's gap, without excitons, local fields, phonons or spin–orbit coupling", "program": "dft", "known_error": "In our tests on 54 crystals with direct gaps over 1.2 eV, it missed the refractive index measured below the gap by 3% on average, while Abbe numbers were about a quarter too high, and absorption near the edge was often only half the measured."}, "notes": ["If p, d or f levels of At form a band edge, spin–orbit coupling mixes them, which can brighten a weak or forbidden transition, though not one that parity forbids, and can shrink the spread between polarisations.", "The onsets share the error of HSE06's gap. We have no test against measurement on compounds of Po or At, and in our tests on 56 of Tl, Pb or Bi, HSE06 without spin–orbit coupling missed the measured gap by 0.5 eV on average, and was usually too wide.", "The remaining notes are on the crystal's structure and ground state.", "Nearly all the compounds of At from which the hull is built are copies of like elements' compounds, so a missing competing phase is likelier than usual.", "Spin–orbit coupling, left out unless a result names it, is strong in At. In our r²SCAN tests it raised four astatides' formation energies by 0.2 eV per At atom, lowered KAtF₄'s by as much, and narrowed the astatides' gaps by up to 0.9 eV.", "The gap in r²SCAN is typically 20 to 30% too narrow, by our tests.", "With spin–orbit coupling a gap in r²SCAN is usually too narrow, so it needn't be nearer the real one than the gap without."], "caution": "Some of these results are doubtful; see the notes after them.", "values": {"refractive_index_at_long_wavelengths": 2.06, "electronic_permittivity": 4.23, "refractive_index_at_589_nm": 2.14, "refractive_index_at_589_nm_by_polarisation": {"nearly perpendicular to the ac plane": 2.13, "at 8° from c": 2.14, "at 25° from a": 2.15}, "birefringence_at_long_wavelengths": 0.016, "birefringence_at_589_nm": 0.019, "abbe_number": null, "onset_of_direct_absorption_at_1_per_μm_eV": 3.36, "onset_above_band_gap_eV": 1.08, "onset_of_direct_absorption_at_10_per_μm_eV": 4.03, "direct_absorption_at_589_nm_per_μm": 0, "efficiency_of_an_ideal_solar_cell_0.5_μm_thick_by_direct_absorption_percent": 6.1}, "structure": {"cell": {"a": 7.22, "b": 7.283, "c": 7.275, "alpha": 60.8, "beta": 60.71, "gamma": 60.24}, "sites": [["Li", "1a", 0, 0, 0], ["Li", "1a", 0.0046, 0.5397, 0.6105], ["Li", "1a", 0.4836, 0.5571, 0.6197], ["Li", "1a", 0.4902, 0.1467, 0.0083], ["Li", "1a", 0.6214, 0.5331, 0.0196], ["Li", "1a", 0.9863, 0.179, 0.4768], ["As", "1a", 0.5263, 0.0639, 0.5312], ["S", "1a", 0.3937, 0.9521, 0.4078], ["S", "1a", 0.408, 0.4273, 0.4147], ["S", "1a", 0.4062, 0.9387, 0.8929], ["S", "1a", 0.7721, 0.3179, 0.7842], ["S", "1a", 0.8921, 0.9425, 0.4037], ["At", "1a", 0.0354, 0.5556, 0.0194]], "relaxed_in": "r²SCAN", "starting_structure": "a guess, made by putting other elements into another crystal's structure, with its cell estimated from like compounds, by learned potentials and a fit to DFT's volumes"}, "ground_state": {"method": "r²SCAN", "program": "dft", "energy_above_hull_meV_per_atom": 0, "magnetic_order": "none"}, "notes_on_the_results": {"notes": ["Every transition is moved up by 0.68 eV, which makes the least direct gap 2.28 eV, as in HSE06. That is also its band gap.", "The transition across r²SCAN's least direct gap, at Γ, is weak: its Kane energy 2|p|²/m is 0.24 eV, as a mean over polarisations. That is summed over the 2 transitions within about 0.03 eV of the lowest. The first transition at that point whose mean Kane energy is 1 eV or more lies 1.59 eV higher.", "Direct absorption that is under 1 per μm, but can still matter in a thick piece, begins at the least direct gap of 2.28 eV.", "Some polarisation reaches 1 per μm at 3.31 eV, and at 3.41 eV all of them do, a spread of 0.10 eV. The first polarisation lies at 5° from a and the last at 55° from c, 87° apart.", "Up to 9 eV, the mean ε₂, smoothed by 0.1 eV, has peaks of 1.5 at 4.5 eV, 5.2 at 6.1 eV and 9.4 at 7.4 eV.", "The mean index rises by 0.0618 from 656 to 486 nm, for an Abbe number of 18.4, which doesn't count, since the crystal absorbs at or near those wavelengths.", "Sunlight (AM1.5G) offers 9.2 mA/cm² above the band gap of 2.28 eV, of which a film 500 nm thick on a mirror, with no reflection at its front, absorbs 3.4. With only the radiative loss of a perfect absorber with that gap, a film's efficiency would be 6.1%.", "Spin–orbit coupling, which is left out, narrows the least direct gap by 0.45 eV, and may move the onsets by as much. The absorption at 589 nm could then be much stronger. A solar cell's efficiency could be far from this one."]}, "run_times": {"this_property": ["HSE06 single point with band energies (13 atoms, 48 k-points, bands at 4 k-points): 64 s on 16 vCPUs (Intel Xeon).", "r²SCAN single point with independent-particle optics, 2 runs (13 atoms, 4×4×4 k-mesh): 48 s (1 k-point for the optics, 22 empty bands) and 22 min (53 empty bands, k·p interpolation between the k-points) on 4 vCPUs (Intel Xeon).", "Together these used 1.8 vCPU-hours."]}}